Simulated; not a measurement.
{"formula": "KMnMo2O8", "space_group": "P-1", "property": "Bader charges", "method": {"name": "r²SCAN+U (U = 1.7 eV on Mn and 2.7 eV on Mo), with Bader's analysis of the density", "program": "our DFT code", "known_error": "In our tests on over 100 crystals, our DFT code's and VASP's mean charges of an element differed by 0.01 e in the median, and by about 0.3 e at most, in perchlorates, where our DFT code's match a calculation with all the electrons."}, "notes": ["Sites are numbered by element in the order of the structure's list, and are given only where an element's atoms differ by 0.05 e or more.", "A Bader charge is not an oxidation state: in a salt it's usually smaller, and in an alloy it also counts how the atoms share the space.", "Our own script averages the atoms' charges, and gives any maximum of the density on a bond between two like atoms of a non-metal or metalloid to those atoms.", "The remaining notes are on the crystal's structure and ground state.", "In our tests on oxides, the gap in r²SCAN with a U missed measured ones by 0.5 eV on average, and was about as often too wide as too narrow.", "r²SCAN+U can choose the wrong magnetic order, or give one to a crystal that really has none."], "values": {"mean_charges_e": {"K": 0.9, "Mn": 1.94, "Mo": 2.76, "O": -1.05}, "charges_of_unlike_sites_e": {"O1": -1.1, "O2": -1.05, "O3": -1.07, "O4": -0.96}, "mean_basin_volumes_Å3": {"K": 20.3, "Mn": 7.8, "Mo": 11.2, "O": 17.5}}, "structure": {"cell": {"a": 5.227, "b": 5.321, "c": 7.678, "alpha": 84.51, "beta": 87.4, "gamma": 67.42}, "sites": [["K", "1a", 0, 0, 0], ["Mn", "1b", 0, 0, 0.5], ["Mo", "2i", 0.3833, 0.3623, 0.2892], ["O", "2i", 0.2434, 0.7986, 0.6884], ["O", "2i", 0.2143, 0.2173, 0.4523], ["O", "2i", 0.267, 0.7148, 0.3129], ["O", "2i", 0.3045, 0.3201, 0.0817]], "relaxed_in": "r²SCAN+U (U = 1.7 eV on Mn and 2.7 eV on Mo)", "starting_structure": "a calculated one from the Open Quantum Materials Database"}, "ground_state": {"method": "r²SCAN+U", "program": "our DFT code", "energy_above_hull_meV_per_atom": 1, "magnetic_order": "antiferromagnetic"}, "notes_on_the_results": {"notes": ["The basins leave out 3% of the cell, where the density is under 0.001 electrons per bohr³."]}, "run_times": {"this_property": ["Our DFT code, r²SCAN+U single point with Bader charges (24 atoms, 112 k-points, spin-polarised): 1.9 min on 16 vCPUs (Intel Xeon)."]}}